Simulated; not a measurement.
{"formula": "LaPtP", "space_group": "I4_1md", "property": "Bader charges", "method": {"name": "r²SCAN, with Bader's analysis of the density", "program": "our DFT code", "known_error": "In our tests on over 100 crystals, our DFT code's and VASP's mean charges of an element differed by 0.01 e in the median, and by about 0.3 e at most, in perchlorates, where our DFT code's match a calculation with all the electrons."}, "notes": ["A Bader charge is not an oxidation state: in a salt it's usually smaller, and in an alloy it also counts how the atoms share the space.", "Our own script averages the atoms' charges, and gives any maximum of the density on a bond between two like atoms of a non-metal or metalloid to those atoms.", "Electrons between the atoms, as in an electride, count as an atom's unless the density has a maximum there.", "The values leave out spin–orbit coupling."], "values": {"mean_charges_e": {"La": 1.68, "Pt": -0.96, "P": -0.72}, "mean_basin_volumes_Å3": {"La": 20.5, "Pt": 23.4, "P": 19.8}}, "structure": {"cell": {"a": 4.18, "c": 14.571}, "sites": [["La", "4a", 0, 0, 0], ["Pt", "4a", 0, 0, 0.4143], ["P", "4a", 0, 0, 0.5828]], "relaxed_in": "r²SCAN", "starting_structure": "a calculated one from the Alexandria database"}, "ground_state": {"method": "r²SCAN", "program": "our DFT code", "energy_above_hull_meV_per_atom": 0, "magnetic_order": "none"}, "run_times": {"this_property": ["Our DFT code, r²SCAN single point with Bader charges (6 atoms, 800 k-points): 27 s on 4 vCPUs (AMD EPYC)."]}}